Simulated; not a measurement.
{"title": "The resistivity that dilute Cl adds to RuAl", "method": "Plane-wave PAW DFT in our DFT code, at 570 eV with a Fermi–Dirac smearing of 0.1 eV. In a small cell of 64 sites, r²SCAN relaxed each defect from one or more shaken starts with no symmetry, and the lowest end was searched for lower electronic and magnetic states in each functional but LAK, which is run without spin, and only where r²SCAN finds no moment. A moment that gains under 0.01 eV is dropped. That form, and up to two within 0.2 eV of it, were then relaxed with their symmetry held in a large cell of 216 sites at the crystal's own lattice, which chose between them. The resistivity is that of a lone defect in the infinite metal, to all orders in the large cell's self-consistent potential (on 3×3×3 k-points), and is averaged over its equivalent sites and orientations. One at.% is one defect for each 100 of the crystal's atoms. At the Al site, a separate search in that small cell began with the guest in holes beside the empty site, or in the place of an unlike neighbour that had moved onto it. A few of its lowest new ends were further starts, and were ranked in the large cell too. One is taken if it's lower by about 0.02 eV or more. At the Al site, that search had one more start, which was modelled on the lowest form of a wider search of ours, in which learned potentials proposed forms and VASP relaxed them. PBEsol, RPBE and LAK take the same structure, scaled to their own volume of the crystal. It's the cold, dilute limit, with no phonons, clusters or Kondo effect, and with no spin–orbit coupling unless that is named.", "our tests": "In our r²SCAN tests on about ten symmetric defects in six good metals, a denser mesh or a smearing of 0.04 eV changed the resistivity by at most 2%, and a cell of half the size by at most 4% (or 5% for one very weak scatterer). On 28 impurities' places, about twice as many fresh starts of the same kinds found nothing lower by more than about 0.01 eV, but other kinds of start often did. The functionals' spread is no bound on the error. Every guest between the sites also had a separate search, which began with it in a host atom's place. That found a lower form for about one in twelve, all in compounds, and their records give that form or tell of it. About half of all the guests between the sites also had a wider search in VASP, which led to a form lower than ours for about 4% of them, so some of the rest probably have one too. Where H, B, C, N, O, F, P, S, Cl or Ar stands for a host atom, it was also searched from farther off that site. That found a lower form or pair at about one site in five, as their records say. Other guests had that search only in a few roomy hosts. About 600 of the searched sites also had a wider search in VASP, which led to a still lower form or pair at about 4% of them, so some of the rest probably have one too.", "lab check": "This method passed its lab check on elemental metals. The main method differed from the measured residual resistivities of 67 solutes and vacancies, in 12 elemental metals, by 30% on average, where our limit for passing is 35%. The 6 vacancies were off by a factor of 1.6 on average (5 too high), and the 12 solutes in cobalt by a factor of 1.6 on average (11 too low). The worst was a magnetic solute, too low by a factor of 4.9 in r²SCAN, but within a quarter in three other functionals. The main method differed from 6 less certain values, among them Ru's only two, by a factor of 2.3 on average. We found no measurement for Rh, Ir or a compound.", "host": {"formula": "RuAl", "structure": "CsCl type", "space group": "Pm-3m (221)", "a, b and c in r²SCAN, Å": [2.984, 2.984, 2.984]}, "defects": [{"defect": "Cl between the sites", "the added resistivity in the dilute limit, in µΩ·cm per at.%, as a mean over directions": {"r²SCAN": 5.22, "PBEsol": 5.18, "RPBE": 5.35, "LAK": 5.37}, "the methods' range, as % of their mean": 4, "that resistivity from the small cell, in r²SCAN": {"relaxed": 5.22}, "the relaxed defect, in r²SCAN": {"nearest atoms' distances from it, Å (and those of their sites in the perfect crystal)": ["2 Al at 2.12 (1.49)", "4 Ru at 2.23 (2.11)"], "largest move of a host atom, Å": 0.62, "swelling of the crystal at a fixed number of sites, Å³, from the stress": 21.5, "Bader charge, e": -1.07, "host atoms' median Bader charges, e": {"Ru": -2.11, "Al": 2.12}}, "search": {"starts": 4, "of which ended in this form": 4}, "doubts": ["Some of these results are doubtful; see the notes after them."], "notes_on_the_results": {"doubts": ["Its r²SCAN energy of formation is about 0.3 eV lower than in the small cell, and so may not have converged."]}}, {"defect": "Cl on the Ru site", "the added resistivity in the dilute limit, in µΩ·cm per at.%, as a mean over directions": {"r²SCAN": 12.5, "PBEsol": 12.3, "RPBE": 12.6, "LAK": 12.7}, "the methods' range, as % of their mean": 3, "that resistivity from the small cell, in r²SCAN": {"relaxed": 12.5, "with the host's atoms left on their sites": 11.2}, "the relaxed defect, in r²SCAN": {"nearest atoms' distances from it, Å (and those of their sites in the perfect crystal)": ["1 Al at 2.36 (2.04)", "3 Ru at 2.63 (2.70)", "3 Al at 2.67 (2.46)", "3 Al at 2.94 (2.81)"], "largest move of a host atom, Å": 0.32, "distance from the site's middle, Å": 0.55, "swelling of the crystal at a fixed number of sites, Å³, from the stress": 8.2, "Bader charge, e": -0.89, "host atoms' median Bader charges, e": {"Ru": -2.12, "Al": 2.12}}, "search": {"starts": 2, "of which ended in this form": 2}}, {"defect": "Cl on the Al site", "the added resistivity in the dilute limit, in µΩ·cm per at.%, as a mean over directions": {"r²SCAN": 3.75, "PBEsol": 3.66, "RPBE": 3.87, "LAK": 4.12}, "the methods' range, as % of their mean": 12, "that resistivity from the small cell, in r²SCAN": {"relaxed": 3.87, "with the host's atoms left on their sites": 1.42}, "the relaxed defect, in r²SCAN": {"nearest atoms' distances from it, Å (and those of their sites in the perfect crystal)": ["4 Ru at 2.42 (2.58)", "4 Ru at 2.59 (2.58)"], "largest move of a host atom, Å": 0.17, "swelling of the crystal at a fixed number of sites, Å³, from the stress": 0.8, "Bader charge, e": -0.54, "host atoms' median Bader charges, e": {"Ru": -2.12, "Al": 2.12}}, "search": {"starts": 3, "of which ended in this form": 1, "next lowest ends, in r²SCAN": [{"eV higher, in the large cell": 0.05, "nearest atoms": {"Ru": 8, "Al": 1}, "shortest distance, Å": 2.35}]}}], "where it sits": {"about": "Each place's energy over the lowest one's, in eV, with any host atom that it replaces returned to the crystal. Vibrations are left out, and this doesn't say how much dissolves. The energies depend on the host's chemical potentials, and are given at the two outer bounds, where one of its own point defects costs nothing. A compound that forms a second phase first can stop an eV or more short of either. A functional is left out if those defects lack it, or if in it they would form by themselves. A place that is lowest at both bounds is lowest at any composition, and otherwise these don't settle it.", "at the bound that is rich in Ru": {"between the sites": {"r²SCAN": 1.85, "PBEsol": 2.15, "RPBE": 1.84}, "on the Ru site": {"r²SCAN": 0.38, "PBEsol": 0.86, "RPBE": 0.4}, "on the Al site": {"r²SCAN": 0.0, "PBEsol": 0.0, "RPBE": 0.0}}, "at the bound that is rich in Al": {"between the sites": {"r²SCAN": 2.42, "PBEsol": 2.43, "RPBE": 2.48}, "on the Ru site": {"r²SCAN": 0.0, "PBEsol": 0.0, "RPBE": 0.0}, "on the Al site": {"r²SCAN": 1.51, "PBEsol": 1.41, "RPBE": 1.68}}, "halfway between those": {"between the sites": {"r²SCAN": 1.94, "PBEsol": 1.86, "RPBE": 1.96}, "on the Ru site": {"r²SCAN": 0.0, "PBEsol": 0.0, "RPBE": 0.0}, "on the Al site": {"r²SCAN": 0.57, "PBEsol": 0.28, "RPBE": 0.64}}}, "series": ["The resistivity of Cl between the sites in conductors for wiring", "The resistivity of foreign atoms between the sites of RuAl", "The resistivity of Cl in place of an atom in conductors for wiring", "The resistivity of foreign atoms on the Ru site of RuAl", "The resistivity of foreign atoms on the Al site of RuAl"], "structures, in r²SCAN": {"crystal": {"primitive vectors, Å": [[2.9836, 0.0, 0.0], [0.0, 2.9836, 0.0], [0.0, 0.0, 2.9836]], "atoms, Å": ["Ru 0 0 0", "Al 1.4918 1.4918 1.4918"], "supercell, in primitive vectors": [[3, 3, 3], [-3, 3, -3], [-3, -3, 3]]}, "Cl between the sites": {"place in the crystal, Å": [0.0, 1.492, 1.492], "nearest atoms, from there": ["Cl 0 0 0", "Al -2.116 0 0", "Al 2.116 0 0", "Ru 0 -1.576 -1.576", "Ru 0 -1.576 1.576", "Ru 0 1.576 -1.576", "Ru 0 1.576 1.576", "Al -1.568 0 2.999", "Al -1.568 2.999 0", "Al 1.568 0 2.999", "Al 1.568 0 -2.999", "Al 1.568 2.999 0", "Al 1.568 -2.999 0", "Al -1.568 -2.999 0", "Al -1.568 0 -2.999", "Ru 3.062 -1.54 -1.54", "Ru 3.062 1.54 -1.54", "Ru 3.062 -1.54 1.54", "Ru -3.062 -1.54 -1.54", "Ru -3.062 -1.54 1.54", "Ru -3.062 1.54 -1.54", "Ru -3.062 1.54 1.54", "Ru 3.062 1.54 1.54"]}, "Cl on the Ru site": {"place in the crystal, Å": [0.0, 0.0, 0.0], "nearest atoms, from there": ["Cl 0.317 0.317 0.317", "Al -1.53 -1.53 -1.53", "Al 1.554 -1.571 -1.571", "Al -1.571 -1.571 1.554", "Al -1.571 1.554 -1.571", "Al -1.634 1.601 1.601", "Al 1.601 1.601 -1.634", "Al 1.601 -1.634 1.601", "Al 1.679 1.679 1.679", "Ru 2.914 0.025 0.025", "Ru 0.025 0.025 2.914", "Ru 0.025 2.914 0.025", "Ru -2.988 0.006 0.006", "Ru 0.006 0.006 -2.988", "Ru 0.006 -2.988 0.006", "Ru -0.004 -2.978 -2.978", "Ru -2.978 -2.978 -0.004", "Ru -2.978 -0.004 -2.978", "Ru -0.005 2.972 -2.992", "Ru -0.005 -2.992 2.972", "Ru 2.972 -2.992 -0.005", "Ru 2.972 -0.005 -2.992", "Ru -2.992 -0.005 2.972", "Ru -2.992 2.972 -0.005", "Ru 2.995 2.995 -0.008", "Ru 2.995 -0.008 2.995", "Ru -0.008 2.995 2.995"]}, "Cl on the Al site": {"place of the site that lost its atom, Å": [1.492, 1.492, 1.492], "nearest atoms, from there": ["Cl 0 0 0", "Ru 1.396 1.396 -1.396", "Ru 1.396 -1.396 1.396", "Ru -1.396 -1.396 -1.396", "Ru -1.396 1.396 1.396", "Ru 1.496 -1.496 -1.496", "Ru -1.496 -1.496 1.496", "Ru -1.496 1.496 -1.496", "Ru 1.496 1.496 1.496", "Al 3.105 0 0", "Al -3.105 0 0", "Al 0 0 3.105", "Al 0 0 -3.105", "Al 0 3.105 0", "Al 0 -3.105 0", "Al 0.003 2.978 -2.978", "Al 0.003 -2.978 2.978", "Al -0.003 -2.978 -2.978", "Al 2.978 2.978 -0.003", "Al 2.978 -2.978 0.003", "Al 2.978 -0.003 2.978", "Al 2.978 0.003 -2.978", "Al -2.978 0.003 2.978", "Al -2.978 2.978 0.003", "Al -0.003 2.978 2.978", "Al -2.978 -2.978 -0.003", "Al -2.978 -0.003 -2.978"]}}, "run_times": ["r²SCAN relaxation of the perfect crystal in our DFT code (2 atoms): 7 s on 8 vCPUs (AMD EPYC).", "r²SCAN relaxations from several starts, without symmetry, in our DFT code, 4 runs (64 to 65 atoms): 337 to 1,155 s each on 16 vCPUs (AMD EPYC).", "r²SCAN search for lower electronic states in our DFT code, 3 runs (64 to 65 atoms): 360 to 907 s each on 16 vCPUs (AMD EPYC, AMD EPYC 9755).", "PBEsol stresses of the perfect crystal, for its volume, in our DFT code (2 atoms): 9 s on 8 vCPUs (AMD EPYC).", "PBEsol search for lower electronic states in our DFT code, 3 runs (64 to 65 atoms): 77 to 279 s each on 16 vCPUs (AMD EPYC).", "RPBE stresses of the perfect crystal, for its volume, in our DFT code (2 atoms): 11 s on 8 vCPUs (AMD EPYC).", "RPBE search for lower electronic states in our DFT code, 3 runs (64 to 65 atoms): 78 to 360 s each on 16 vCPUs (AMD EPYC).", "r²SCAN relaxation in our DFT code, 4 runs (216 to 217 atoms): 164 to 666 s each on 16 vCPUs (AMD EPYC, AMD EPYC 9755).", "r²SCAN residual resistivity in our DFT code, 8 runs (64 to 217 atoms): 32 to 616 s each on 16 vCPUs (AMD EPYC, Intel Xeon).", "PBEsol residual resistivity in our DFT code, 3 runs (216 to 217 atoms): 251 to 305 s each on 16 vCPUs (AMD EPYC, AMD EPYC 9755).", "RPBE residual resistivity in our DFT code, 3 runs (216 to 217 atoms): 258 to 512 s each on 16 vCPUs (AMD EPYC, Intel Xeon).", "LAK stresses of the perfect crystal, for its volume, in our DFT code (2 atoms): 10 s on 8 vCPUs (AMD EPYC).", "LAK residual resistivity in our DFT code, 3 runs (216 to 217 atoms): 307 to 584 s each on 16 vCPUs (AMD EPYC, Intel Xeon).", "r²SCAN single point on the perfect supercell in our DFT code, 2 runs (64 to 216 atoms): 7 to 19 s each on 16 vCPUs (AMD EPYC).", "PBEsol single point on the perfect supercell in our DFT code (216 atoms): 16 s on 16 vCPUs (AMD EPYC).", "RPBE single point on the perfect supercell in our DFT code (216 atoms): 19 s on 16 vCPUs (AMD EPYC).", "r²SCAN stresses of the perfect crystal, for its volume, in our DFT code (2 atoms): 10 s on 8 vCPUs (AMD EPYC)."]}